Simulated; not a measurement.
{"formula": "Ca2GaNbO6", "space_group": "P2_1/c", "property": "refractive index and optical absorption", "method": {"name": "r²SCAN by independent particles, moved to HSE06's gap, without excitons, local fields, phonons or spin–orbit coupling", "program": "dft", "known_error": "In our tests on 54 crystals with direct gaps over 1.2 eV, it missed the refractive index measured below the gap by 3% on average, while Abbe numbers were about a quarter too high, and absorption near the edge was often only half the measured."}, "notes": ["The onsets share the error of HSE06's gap. In our tests on 35 oxides of early transition metals to which it gave over 4 eV, HSE06's gap was always wider than the measured one, mostly an edge of absorption, by 1.0 eV on average.", "Coordinates of k are in the reciprocal axes of the conventional cell.", "The remaining notes are on the crystal's structure and ground state.", "In a wide-gap oxide of Ti, V, Nb, Ta, Mo or W, the gap in r²SCAN is typically 0 to 15% below the measured edge of absorption, by our tests."], "values": {"refractive_index_at_long_wavelengths": 2.05, "electronic_permittivity": 4.22, "refractive_index_at_589_nm": 2.1, "refractive_index_at_589_nm_by_polarisation": {"at 5° from c": 2.09, "along b": 2.1, "nearly perpendicular to the bc plane": 2.11}, "birefringence_at_long_wavelengths": 0.013, "birefringence_at_589_nm": 0.015, "abbe_number": 32, "onset_of_direct_absorption_at_1_per_μm_eV": 5.52, "onset_above_band_gap_eV": 0.16, "onset_of_direct_absorption_at_10_per_μm_eV": 5.59, "direct_absorption_at_589_nm_per_μm": 0, "efficiency_of_an_ideal_solar_cell_0.5_μm_thick_by_direct_absorption_percent": 0.0}, "structure": {"cell": {"a": 5.403, "b": 5.517, "c": 9.387, "beta": 124.96}, "sites": [["Ca", "4e", 0.2381, 0.0459, 0.7486], ["Ga", "2a", 0, 0, 0], ["Nb", "2d", 0.5, 0, 0.5], ["O", "4e", 0.1633, 0.2071, 0.4572], ["O", "4e", 0.2494, 0.7082, 0.4553], ["O", "4e", 0.3333, 0.0231, 0.2496]], "relaxed_in": "r²SCAN", "starting_structure": "a guess, made by putting other elements into a known structure and scaling its cell"}, "ground_state": {"method": "r²SCAN", "program": "dft", "energy_above_hull_meV_per_atom": 2, "magnetic_order": "none"}, "notes_on_the_results": {"notes": ["Every transition is moved up by 1.11 eV, which makes the least direct gap 5.49 eV, as in HSE06. The band gap in HSE06 is 5.36 eV, and without phonons nothing is absorbed between the two.", "The transition across r²SCAN's least direct gap, at a point near k = (0.27, 0.25, −0.28), is weak: its Kane energy 2|p|²/m is 0.03 eV, as a mean over polarisations. The first transition at that point whose mean Kane energy is 1 eV or more lies 0.52 eV higher. But absorption is strong just above that gap, so the transition across the least direct gap doesn't describe the edge.", "The polarisations' onsets lie close together: their spread, from where one reaches 1 per μm to where all do, is 0.02 eV.", "Up to 12 eV, the mean ε₂, smoothed by 0.1 eV, has peaks of 9.1 at 5.9 eV and 5.7 at 10.9 eV."]}, "run_times": {"this_property": ["HSE06 single point with band energies (20 atoms, 24 k-points, bands at 6 k-points): 20 s on 16 vCPUs (AMD EPYC).", "r²SCAN single point with independent-particle optics (20 atoms, 72 k-points, 36-point k-mesh for the optics, 166 bands, k·p interpolation between the k-points): 76 s on 4 vCPUs (AMD EPYC).", "r²SCAN single point with independent-particle optics (20 atoms, 72 k-points, 1 k-point for the optics, 63 empty bands): 20 s on 4 vCPUs (AMD EPYC).", "Together these used 12 vCPU-minutes."]}}